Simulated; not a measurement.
{"formula": "BaPtO3", "space_group": "P6_3mc", "property": "surface energy and band edges", "of": {"face": "(2 1 -3 0)", "termination": "O, with O at 0.28 Å, Ba at 0.78 Å and O at 1.12 Å beneath it as cut"}, "method": {"name": "r²SCAN on a slab, with HSE06 for the band edges that are marked so", "program": "dft", "known_error": "In our tests on ten faces, ionisation energies were on average 0.4 eV off in HSE06 and 0.8 in r²SCAN, and up to 1.1 and 1.7 too low (MgO), and seven faces' affinities 0.3 and 0.4 eV off on average, and up to 0.9 and 1.2; the surface energy is untested."}, "notes": ["The band edges are the crystal's own, and leave out the face's states in the gap.", "The cut isn't flat, but goes round some atoms.", "The cut breaks 21.5 Ba–O (2.76 to 2.94 Å) bonds per nm², for the two new faces together.", "The slab is bare and stoichiometric. A learned potential (PET-OMat) chose its cut and starting positions, from which r²SCAN relaxed it, with its middle held. A reconstruction may have been missed.", "The remaining notes are on the crystal's structure and ground state.", "In our tests on compounds of Rh, Ir, Pd, Pt or Au with oxygen or a halogen, the gap in r²SCAN was typically 30 to 50% narrower than HSE06's, which may itself be too wide.", "With spin–orbit coupling a gap in r²SCAN is usually too narrow, so it needn't be nearer the real one than the gap without."], "caution": "Some of these results are doubtful; see the notes after them.", "structure": {"cell": {"a": 5.703, "c": 5.557}, "sites": [["Ba", "2b", "1/3", "2/3", 0], ["Pt", "2a", 0, 0, 0.1271], ["O", "6c", 0.1502, 0.8498, 0.3757]], "relaxed_in": "r²SCAN", "starting_structure": "a calculated one from the Alexandria database", "slab": {"atoms": 90, "thickness_A": 16.8, "surface_cell": {"a": 5.56, "b": 15.09, "gamma": 90.0}}}, "values": {"surface_energy_J_per_m2": 0.72, "ionisation_energy_eV": 4.93, "electron_affinity_eV": 2.53, "ionisation_energy_hse06_eV": 5.88, "electron_affinity_hse06_eV": 2.14, "gap_at_face_eV": 1.6, "filled_surface_states_above_valence_top_eV": 0.8, "tensile_surface_stress_averaged_over_directions_N_per_m": 0.1, "outer_atoms_move_out_from_slab_middle_A": {"O": -0.13}}, "ground_state": {"method": "r²SCAN", "program": "dft", "energy_above_hull_meV_per_atom": 23, "magnetic_order": "none"}, "notes_on_the_results": {"notes": ["The surface stress isn't converged with thickness: a thinner slab gives -0.2 N/m.", "The values leave out spin–orbit coupling, which takes the crystal's gap from 2.40 to 2.23 eV, and can move both band edges.", "The remaining notes are on the crystal's structure and ground state.", "The crystal lies 23 meV per atom above another structure of this formula, one built by analogy with a form of BaMnO₃, in space group P6_3cm."]}, "run_times": {"this_property": ["The learned potential PET-OMat, first guess at the structure, which DFT may not use (10 atoms): 9 s on 4 vCPUs (Intel Xeon).", "The learned potential PET-OMat, screening and relaxations of candidate slabs, 3 runs (at most 128 atoms): from 90 s (1 face) to 4.8 min (12 faces) on 16 vCPUs, summing to 8.1 min.", "r²SCAN relaxation in a fixed cell (30 atoms, 9 k-points, cell with vacuum, 5 steps): 68 s on 4 vCPUs (Intel Xeon Platinum 8488C).", "r²SCAN relaxation in a fixed cell (50 atoms, 9 k-points, cell with vacuum, 4 steps): 4 s on one H100 GPU.", "r²SCAN single point, 3 runs: from 13 s (10 atoms, 80 k-points) to 60 s (50 atoms, 16 k-points, cell with vacuum) on 4 vCPUs, summing to 2.2 min.", "r²SCAN single point with band energies (50 atoms, 16 k-points, bands at 28 k-points, cell with vacuum): 5 s on one H100 GPU.", "r²SCAN single point with band energies (10 atoms, 4×4×4 k-mesh, bands at 1 k-point): 13 s on 4 vCPUs (Intel Xeon Platinum 8259CL).", "HSE06 single point with band energies (10 atoms, 4×4×4 k-mesh, bands at 1 k-point): 39 s on 16 vCPUs (Intel Xeon).", "r²SCAN single point, 4 runs: from 23 s (30 atoms, 9 k-points, cell with vacuum) to 84 s (40 atoms, 6 k-points, cell with vacuum) on 4 vCPUs, summing to 2.9 min.", "r²SCAN single point, 5 runs (cell with vacuum): from 15 s (60 atoms, 3 k-points) to 63 s (90 atoms, 8 k-points) on 16 vCPUs (AMD EPYC), summing to 2.8 min.", "HSE06 single point, 3 runs (cell with vacuum): from 37 s (30 atoms, 9 k-points) to 1.8 min (60 atoms, 3 k-points) on 16 vCPUs (AMD EPYC), summing to 4.1 min.", "r²SCAN relaxation in a fixed cell, 4 runs (6 k-points, cell with vacuum): from 31 s (40 atoms, 8 steps) to 1.7 min (90 atoms, 8 steps) on 16 vCPUs (AMD EPYC), summing to 3.5 min.", "r²SCAN single point with band energies, 2 runs (bands at 18 k-points, cell with vacuum): 77 s (60 atoms, 12 k-points) and 3.2 min (90 atoms, 8 k-points) on 16 vCPUs (AMD EPYC).", "Together these used 6.7 vCPU-hours and 9 s of an H100.", "These runs were for 3 cuts of its faces together."]}}